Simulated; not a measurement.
{"material": "amorphous Y₈₁Ti₁₉ oxide", "family": "amorphous high-κ oxides", "design": {"base": "Y", "second": "Ti", "second_percent": 19, "third": null, "third_percent": 0, "fourth": null, "fourth_percent": 0, "nitrogen": 0}, "nominal_atomic_percent": {"O": 61.46, "Ti": 7.32, "Y": 31.21}, "method": "One cell of this glass, which learned potentials quenched from the melt and DFT then relaxed. One cell's values scatter about the glass's. Springs kept the hot anions from pairing. So fast a quench leaves more disorder than a real glass has, and the composition may really crystallise or unmix. VASP then calculated the cells in r²SCAN+rVV10 at one k-point, without spin. A cell counts as relaxed if no force is over 0.15 eV/Å. A learned potential proposes how the ions follow a strain or a field, and directions in which it slides are pinned. That can leave one cell's modulus a fifth too high. The moduli are Voigt's averages, an upper bound. Neighbours are counted within 1.32 times the cation's usual distance to its three nearest anions, and their means are over the cations. The mean bond length averages each kind of bond's median. The formation energy is from the elements' crystals and molecules, whose runs had their own cutoff and k-meshes, with no correction. The electrons' responses are plain r²SCAN's. The spectrum is of independent electrons on a finer mesh, with the empty bands raised by HSE06's shift. Tauc's line is fitted where α is 30,000 to 200,000 per cm, and no gap is given where it ends well below the cells' lowest transitions. The index is at 633 nm, from ε∞ in a finite field, with that spectrum's dispersion.", "check_against_measurements": {"summary": "Against measurements on dense films and bulk glasses of oxides and oxynitrides, this method's mean error, and its root-mean-square error in a change, were: density 1% low and 5% (45 cases); Young's modulus 18% low and 21% (29 cases); index 1% high and 3% (34 cases); dielectric constant κ 3% low and 37% (76 cases); Tauc gap 13% low and 23% (31 cases, and 1 with no value). Over amorphous materials of all sorts, they were 1% high and 2% for 50 bond lengths, and 1% high and 13% for 53 coordination numbers. No formation energy or thermal conductivity was compared.", "properties": {"density": {"bar": "met", "least_change_taken_as_resolved": "12%"}, "Young's modulus": {"bar": "missed, with an error in a change of 21% (23% among films), against a bar of 11% and 64% for predicting no change", "least_change_taken_as_resolved": "26%"}, "refractive index": {"bar": "missed, with an error in a change of 4.1% among films, against a bar of 3.5% and 19% for predicting no change", "least_change_taken_as_resolved": "7%"}, "dielectric constant κ": {"bar": "missed, with an error in a change of 37% (45% among films), against a bar of 15% and 90% for predicting no change", "least_change_taken_as_resolved": "57%"}, "Tauc gap": {"bar": "missed, with an error in a change of 23%, against a bar of 9% and 39% for predicting no change", "least_change_taken_as_resolved": "26%"}, "mean bond length": {"bar": "missed, with an error in a change of 2.7% among films, against a bar of 2% and 22% for predicting no change", "least_change_taken_as_resolved": "4%"}, "mean coordination number": {"bar": "missed, with an error in a change of 13% (15% among films), against a bar of 10% and 69% for predicting no change", "least_change_taken_as_resolved": "17%"}}}, "atoms_in_the_cell": {"O": 62, "Ti": 7, "Y": 32}, "density_g_per_cm3": 5.08, "youngs_modulus_gpa": 122.991, "mean_coordination": 6.231, "mean_bond_length_angstrom": 2.237, "formation_energy_ev_per_atom": -3.778, "bulk_modulus_gpa": 107.204, "shear_modulus_gpa": 46.987, "failures": [], "structure_from_the_learned_potential": {"cubic_cell_side_angstrom": 11.093, "positions_angstrom": {"O": [[11.033, 2.175, 10.055], [9.425, 5.762, 1.513], [1.844, 2.892, 2.021], [6.576, 4.959, 6.746], [8.148, 6.669, 8.638], [10.164, 2.408, 1.713], [0.54, 8.453, 1.194], [1.491, 7.381, 5.493], [4.338, 7.546, 4.316], [10.387, 7.72, 3.86], [1.8, 10.92, 10.586], [0.091, 6.1, 10.275], [10.881, 3.291, 6.914], [9.91, 10.021, 8.841], [3.88, 4.484, 1.085], [0.244, 10.574, 4.399], [0.233, 5.107, 4.627], [8.962, 0.02, 11.08], [9.315, 9.841, 2.57], [8.99, 4.008, 3.674], [7.425, 3.813, 1.033], [3.623, 10.822, 4.689], [3.352, 5.215, 6.719], [9.802, 8.143, 6.459], [3.992, 1.987, 10.099], [9.012, 0.114, 5.294], [8.301, 2.848, 5.996], [9.102, 5.617, 5.835], [8.45, 1.085, 7.943], [8.956, 4.019, 9.597], [4.996, 2.585, 2.368], [2.671, 2.658, 7.264], [10.942, 2.318, 4.548], [6.578, 10.196, 4.672], [7.248, 7.436, 5.296], [5.327, 10.848, 7.132], [0.383, 11.035, 1.874], [5.776, 1.912, 4.786], [0.243, 6.106, 7.455], [9.429, 8.074, 10.959], [3.428, 7.42, 1.407], [1.023, 5.853, 1.728], [6.996, 9.822, 9.557], [7.553, 7.93, 2.683], [6.457, 7.274, 0.186], [6.284, 5.362, 3.461], [3.272, 8.819, 7.07], [6.021, 4.47, 9.665], [1.421, 0.017, 6.913], [7.489, 1.146, 2.573], [4.188, 9.706, 9.917], [5.476, 9.58, 1.685], [6.983, 1.649, 10.105], [5.474, 2.312, 7.679], [3.674, 6.501, 9.373], [1.98, 9.123, 3.197], [2.081, 4.055, 9.841], [1.151, 8.454, 9.052], [2.934, 2.493, 4.394], [3.396, 0.455, 1.876], [3.268, 4.998, 3.859], [5.81, 7.449, 7.346]], "Ti": [[7.45, 6.515, 6.933], [3.469, 3.575, 2.672], [0.102, 9.39, 2.868], [10.803, 6.783, 5.712], [10.663, 6.864, 0.735], [9.701, 3.811, 5.447], [8.415, 10.923, 9.308]], "Y": [[1.886, 0.869, 3.314], [0.007, 4.085, 8.981], [1.966, 9.566, 5.415], [1.821, 3.876, 5.697], [5.466, 7.312, 2.287], [6.969, 3.162, 3.281], [5.542, 3.089, 0.226], [7.798, 5.577, 10.748], [7.115, 0.819, 6.063], [2.535, 5.845, 0.02], [8.558, 9.138, 4.597], [8.95, 2.336, 0.023], [10.159, 7.745, 8.689], [7.34, 3.296, 8.187], [3.944, 3.892, 8.529], [2.356, 10.132, 8.638], [5.415, 7.905, 9.453], [3.254, 9.649, 0.934], [4.985, 5.682, 5.257], [5.377, 0.288, 3.081], [1.923, 2.014, 10.987], [10.937, 10.1, 10.947], [10.986, 4.111, 2.589], [5.372, 0.48, 9.209], [10.599, 0.979, 6.52], [2.198, 6.929, 3.316], [5.211, 9.001, 5.855], [7.687, 9.258, 0.972], [8.388, 6.169, 3.591], [2.333, 6.957, 7.679], [4.022, 1.437, 6.095], [9.613, 0.897, 3.147]]}}, "structure_relaxed_by_dft": {"cubic_cell_side_angstrom": 11.09, "positions_angstrom": {"O": [[11.031, 2.153, 10.047], [9.416, 5.757, 1.516], [1.841, 2.892, 2.023], [6.575, 4.974, 6.742], [8.133, 6.665, 8.64], [10.162, 2.413, 1.704], [0.542, 8.453, 1.201], [1.491, 7.369, 5.498], [4.325, 7.552, 4.304], [10.386, 7.72, 3.867], [1.814, 10.902, 10.589], [0.077, 6.092, 10.268], [10.856, 3.275, 6.905], [9.928, 10.01, 8.829], [3.872, 4.495, 1.09], [0.243, 10.569, 4.402], [0.217, 5.109, 4.633], [8.961, 0.018, 11.069], [9.313, 9.837, 2.564], [8.99, 4.001, 3.67], [7.42, 3.817, 1.041], [3.643, 10.793, 4.696], [3.356, 5.205, 6.719], [9.77, 8.112, 6.469], [3.997, 1.987, 10.097], [9.013, 0.122, 5.29], [8.262, 2.857, 5.974], [9.095, 5.602, 5.84], [8.438, 1.093, 7.951], [8.955, 4.015, 9.595], [4.992, 2.596, 2.375], [2.654, 2.663, 7.266], [10.957, 2.313, 4.531], [6.586, 10.203, 4.663], [7.244, 7.435, 5.276], [5.334, 10.845, 7.131], [0.372, 11.037, 1.875], [5.757, 1.908, 4.789], [0.253, 6.088, 7.454], [9.437, 8.075, 10.948], [3.425, 7.418, 1.408], [1.017, 5.857, 1.728], [7.008, 9.812, 9.555], [7.56, 7.925, 2.673], [6.464, 7.281, 0.185], [6.279, 5.367, 3.466], [3.271, 8.813, 7.069], [6.022, 4.479, 9.665], [1.45, 0.02, 6.901], [7.48, 1.155, 2.573], [4.201, 9.695, 9.911], [5.476, 9.578, 1.686], [6.964, 1.674, 10.12], [5.473, 2.311, 7.674], [3.688, 6.486, 9.366], [1.977, 9.132, 3.194], [2.079, 4.057, 9.85], [1.161, 8.441, 9.046], [2.937, 2.483, 4.396], [3.397, 0.462, 1.875], [3.251, 4.998, 3.872], [5.799, 7.448, 7.312]], "Ti": [[7.455, 6.531, 6.923], [3.462, 3.581, 2.679], [0.092, 9.382, 2.871], [10.804, 6.761, 5.718], [10.658, 6.857, 0.739], [9.68, 3.808, 5.447], [8.434, 10.907, 9.292]], "Y": [[1.876, 0.868, 3.308], [0.009, 4.07, 8.975], [1.967, 9.552, 5.41], [1.817, 3.875, 5.691], [5.472, 7.307, 2.28], [6.959, 3.17, 3.303], [5.535, 3.1, 0.239], [7.8, 5.577, 10.753], [7.112, 0.827, 6.066], [2.527, 5.856, 0.018], [8.552, 9.137, 4.591], [8.932, 2.335, 0.023], [10.156, 7.726, 8.696], [7.333, 3.316, 8.183], [3.945, 3.897, 8.532], [2.368, 10.127, 8.636], [5.431, 7.897, 9.431], [3.269, 9.642, 0.932], [4.986, 5.701, 5.274], [5.371, 0.302, 3.083], [1.93, 2.006, 10.99], [10.941, 10.097, 10.948], [10.985, 4.106, 2.591], [5.383, 0.485, 9.216], [10.615, 0.976, 6.5], [2.204, 6.933, 3.315], [5.198, 9.018, 5.829], [7.678, 9.257, 0.957], [8.389, 6.171, 3.589], [2.341, 6.949, 7.677], [4.005, 1.423, 6.106], [9.606, 0.899, 3.138]]}}, "run_times": ["melt and quench on the learned potential PET-MAD-S 1.6 (with VASP's single points, to correct its pressure), 6 runs (101 to 104 atoms): 14,227 to 20,185 s each on 4 vCPUs (AMD EPYC).", "r²SCAN+rVV10 relaxation in VASP, 6 runs (101 to 104 atoms): 494 to 4,185 s each on 16 vCPUs (AMD EPYC).", "r²SCAN response to a field in VASP, 4 runs (101 to 104 atoms): 2,482 to 4,193 s each on 16 vCPUs (AMD EPYC).", "r²SCAN+rVV10 force constants in VASP, 4 runs (101 to 104 atoms): 938 to 2,066 s each on 16 vCPUs (AMD EPYC).", "r²SCAN+rVV10 elastic constants in VASP, 6 runs (101 to 104 atoms): 963 to 2,572 s each on 16 vCPUs (AMD EPYC, Intel Xeon).", "HSE06 levels in VASP, 4 runs (101 to 104 atoms): 400 to 626 s each on 16 vCPUs (AMD EPYC).", "r²SCAN optical spectrum in VASP, 4 runs (101 to 104 atoms): 974 to 1,902 s each on 16 vCPUs (AMD EPYC)."]}